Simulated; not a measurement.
{"formula": "Ti2Pd", "space_group": "I4/mmm", "property": "optical response and colour of a metal", "method": {"name": "r²SCAN", "program": "dft", "known_error": "In our tests on 21 metals, its reflectance near 633 nm missed the measured one by 4 percentage points in the median, but by 19 to 28 in copper, TiN and AuAl₂, and in an earlier test by 38 in VN."}, "notes": ["The spectrum is that of independent particles, without local fields or spin–orbit coupling. The free electrons' damping isn't calculated, but taken as 0.1 eV. The transitions between bands are smeared by 0.1 eV, and their lifetimes, which would smooth peaks and dips, are left out.", "A reflectance is a flat surface's at normal incidence, and the colour is that of its mirror reflection in daylight. They and ε are means over polarisations. The film is free-standing and has that mean ε, and the sunlight is AM1.5G. The sphere is far smaller than the wavelength, and a value for a range is a mean over photon energy.", "The lowest plasmon is taken as the first energy at which ε₁ rises through zero with an ε₂ under 2, or under 5 if that zero is sharp. The strongest peak of energy loss can lie far higher. Over 8 eV ε₁ often grazes zero, so the plasmon can be many eV wide, and another zero could have counted. Its energy hasn't been tested against measurement."], "values": {"unscreened_plasma_energy_of_free_electrons_eV": 4.59, "least_unscreened_plasma_energy_over_polarisations_eV": 3.98, "polarisation_of_plasmon_and_onset": "across c", "lowest_plasmon_eV": 11.07, "interband_onset_eV": null, "reflectance_percent": {"450 nm": 58, "550 nm": 61, "633 nm": 62, "650 nm": 61}, "permittivity_at_633_nm": {"ε1": -5.5, "ε2": 27}, "interband_ε2": {"0.5 eV": 30, "0.75 eV": 39, "1 eV": 40, "1.25 eV": 37, "1.5 eV": 38, "2 eV": 27, "3 eV": 11, "5 eV": 9.9}, "plasmonic_quality_−ε1/ε2_at_633_nm": 0.2, "colour_CIELAB": {"L*": 82, "a*": 0, "b*": 3, "C*": 3}, "sunlight_absorbed_by_an_opaque_piece_percent": 39, "daylight_through_a_10_nm_film_percent": 19, "width_of_hyperbolic_range_eV": 0.0, "absorption_of_a_small_sphere_in_water_um2_per_um3": {"400 to 700 nm": 16, "700 to 1350 nm": 3.9}, "mean_interband_ε2_from_800_to_2500_nm": 38}, "structure": {"cell": {"a": 3.102, "c": 9.933}, "sites": [["Ti", "4e", 0, 0, 0.3359], ["Pd", "2a", 0, 0, 0]], "relaxed_in": "r²SCAN", "starting_structure": "a measured one from the Crystallography Open Database"}, "ground_state": {"method": "r²SCAN", "program": "dft", "energy_above_hull_meV_per_atom": 0, "magnetic_order": "none"}, "notes_on_the_results": {"notes": ["The free electrons' plasma energy is 4.59 eV (4.9 across c and 4.0 along c). The plasmon is given for light polarised across c, where the crystal conducts best. That polarisation's ε₁ first rises through zero at 0.67 eV, but with an ε₂ of 39 that is too damped to count as a plasmon. The lowest zero that is sharp, or has little loss, is the plasmon at 11.07 eV.", "Up to 8 eV, the mean ε₂ of the transitions between bands has local peaks of 42 at 0.9 eV and 15 at 4.6 eV. For light polarised across c, the ε₂ of the transitions between bands is already over 1 at 0.3 eV, the lowest energy that is looked at, so no onset is given. A clear window, in which it stays under 1 just above the plasmon, is looked for only where the plasmon lies under 5 eV.", "At 633 nm, by axis, ε is −11 + 31i across c and 4.4 + 20i along c. Depending on the polarisation, it reflects 67% across c and 51% along c, a contrast of 16 points.", "The absorption of a small sphere of it in water has no strong, clear peak between 0.5 and 5 eV, but rises to 49 μm² per μm³ by 5 eV. The sphere's plasmon needs ε₁ near −3.5 and a small ε₂.", "From 1.78 eV to 3.29 eV, ε₁ is negative for one polarisation and positive for another, and that is the widest of several such stretches. But to count as hyperbolic it has to be larger in size than ε₂ in both, and no such range is 0.05 eV wide. Within that stretch it comes nearest at 1.92 eV, where ε is −10 + 32i across c and 4.4 + 19i along c."]}, "run_times": {"this_property": ["r²SCAN single point with independent-particle optics (3 atoms, 1,200 k-points, 31 empty bands): 4.2 min on 4 vCPUs (AMD EPYC)."]}}